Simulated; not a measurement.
{"formula": "Cs2AgVS4", "space_group": "Fddd", "property": "orbital make-up of the electronic states", "method": {"name": "r²SCAN+rVV10, with Löwdin's projections of the states", "program": "our DFT code", "known_error": "In our tests on 61 crystals, our DFT code and VASP agreed within 0.05 eV on a centre and 1 point on a share nine times in ten, but another choice of orbitals often changes a share by 10 to 60% of itself, and typically moves a centre by 0.1 eV, or by 0.3 for an early metal's d and 0.7 for a metal's p."}, "notes": ["Our DFT code projects the states on free atoms' orbitals, made orthogonal by Löwdin's method, and our own script averages over energy, so counts and shares are approximate.", "A shell's centre is the mean energy of the middle 80% of its filled states, over all its element's atoms, and its marks are the means around their 10% and 90% points. Its count includes its share of the bonds, so a formally empty shell has one too.", "Energies are from the valence-band top, and states are counted down to −12 eV, or −17 for Cs 5p, V 3d and S 3p. A shell may have gaps between its marks, so its centre is a mean and needn't be a level. Weight in a distant band can pull a mark far out, and the centre too.", "The shares of the highest filled and the lowest empty state are means over any states that are degenerate with them. Those within 0.3 eV can differ, since a flatter band nearby can outweigh that state.", "The rest of the states lies in shells that aren't named, such as most elements' outer s, or in no orbital, as between the atoms. Most metals' empty p shells aren't projected on, so their neighbours' counts and shares take in part of that weight.", "The empty d shell of Cs isn't projected on, so the other atoms' shares take in part of that weight.", "These states are calculated without spin–orbit coupling, which would split Cs 5p.", "The remaining notes are on the crystal's structure and ground state.", "r²SCAN+rVV10 puts Cu's and Ag's filled d levels too high, so such a compound's gap is typically 0.6 to 1.1 eV too narrow, and can close."], "values": {"filled_shells": {"Cs 5p": {"electrons_per_atom": 6.0, "centre_eV": -7.83, "lower_mark_eV": -8.0, "upper_mark_eV": -7.5}, "Ag 4d": {"electrons_per_atom": 9.7, "centre_eV": -3.63, "lower_mark_eV": -4.4, "upper_mark_eV": -1.4}, "V 3d": {"electrons_per_atom": 3.8, "centre_eV": -2.53, "lower_mark_eV": null, "upper_mark_eV": -1.8}, "S 3p": {"electrons_per_atom": 4.8, "centre_eV": -2.15, "lower_mark_eV": -4.0, "upper_mark_eV": -0.5}}, "shares_within_0.3_eV_of_the_valence_band_top_percent": {"S 3p": 80, "Ag 4d": 16, "V 3d": 1, "the rest": 3}, "shares_within_0.3_eV_of_the_conduction_band_bottom_percent": {"V 3d": 67, "S 3p": 25, "Ag 4d": 2, "the rest": 6}, "shares_of_the_highest_filled_state_percent": {"S 3p": 82, "Ag 4d": 16, "the rest": 2}, "shares_of_the_lowest_empty_state_percent": {"V 3d": 75, "S 3p": 14, "Ag 4d": 5, "the rest": 6}}, "structure": {"origin_choice": 2, "cell": {"a": 5.812, "b": 13.916, "c": 23.981}, "sites": [["Cs", "16g", 0.125, 0.125, 0.4448], ["Ag", "8a", 0.125, 0.125, 0.125], ["V", "8b", 0.125, 0.125, 0.625], ["S", "32h", 0.0799, 0.2823, 0.9283]], "relaxed_in": "r²SCAN+rVV10", "starting_structure": "a measured one from the Crystallography Open Database"}, "ground_state": {"method": "r²SCAN+rVV10", "program": "our DFT code", "energy_above_hull_meV_per_atom": 0, "magnetic_order": "none"}, "notes_on_the_results": {"notes": ["Part of V 3d lies far down, among the s bands, which pull its lower mark down to −6.1 eV, so that isn't given as a value.", "The highest energy at which Cs 5p holds most of the states is −7.62 eV, and the next band begins 2.80 eV above that."]}, "run_times": {"this_property": ["Our DFT code, r²SCAN+rVV10 single point with density of states (16 atoms, 5×5×5 k-mesh, 11×11×11 k-mesh for the density of states): 72 s on 16 vCPUs (AMD EPYC)."]}}